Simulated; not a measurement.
{"series": "ZrO2 with n C on cation sites, in a cell of 32 formula units, stress-free", "what_changes": "the number n", "about": "These values are gathered from the members' own records, and the series may have further members that aren't given here. A pair of members is compared in the methods that have both. The methods disagree on it if two put it in opposite orders, each by more than any stated margin, and it's otherwise too close to tell if one is within that margin. Signs are counted likewise. A percentage is null where the mean size is within the margin. Agreement between methods doesn't show that they're right.", "quantities": [{"quantity": "the monoclinic (P2₁/c) phase's energy over the polar phase's, in meV per formula unit", "methods_and_checks": ["DFT, from structures that the learned potential PET-MAD proposed. Each semilocal functional has its own relaxations, and any other method is a single point on those of r²SCAN+rVV10. The nearest checks against measurements follow, for r²SCAN+rVV10. The tetragonal phase's energy over the monoclinic's at 0 K, against the heats of that change in hot HfO2 and ZrO2: 28% too high on 2 values (mark 30%); the change is 98% off. This missed our marks. Whether the dopants with which one lab found a high remanent polarisation (Y, La, Sr, Ba, Nd, Sm and Er) favour polar over monoclinic HfO2, at 6.25%, more than those with a low one (Al, Ga, In, Mg, Co and Ni): 42 of 42 pairs go the right way. This met our marks. The order within either group wasn't tested. Which way HfO2's phases move with more Y, Sr, Ba, Mg or Ce, against experiment: 5 of 6 go the right way. This met our marks. The wrong one is Mg's."], "members": [{"member": "n = 0 (Zr32O64)", "r²SCAN+rVV10": -34.2, "r²SCAN": -50.4, "PBEsol": -52.7, "LDA": -39.5, "HSE06": -62.7, "RPA@r²SCAN": -39.3}, {"member": "n = 1 (Zr31CO64)", "r²SCAN+rVV10": -35.7, "r²SCAN": -52.4, "PBEsol": -54.0, "LDA": -40.5, "HSE06": -66.9}, {"member": "n = 2 (Zr30C2O64)", "r²SCAN+rVV10": -36.4, "r²SCAN": -52.7, "PBEsol": -53.9, "LDA": -40.5, "HSE06": -68.6}, {"member": "n = 4 (Zr28C4O64)", "note": "No value, as the polar phase relaxed to a structure nearer to the tetragonal phase."}], "agreement": {"margin": 2.0, "all methods": {"on_each_member's_sign": {"agree": 3, "disagree": 0}, "on_each_pair's_order": {"agree": 0, "disagree": 0, "too_close_to_tell": 3}}, "r²SCAN against r²SCAN+rVV10": {"on_each_member's_sign": {"agree": 3, "disagree": 0}, "on_each_pair's_order": {"agree": 1, "disagree": 0, "too_close_to_tell": 2}, "mean_difference": -16.4, "mean_absolute_difference_as_percent_of_the_mean_size": 46.3, "mean_absolute_difference_in_changes_between_members_as_percent_of_their_mean_size": null}, "PBEsol against r²SCAN+rVV10": {"on_each_member's_sign": {"agree": 3, "disagree": 0}, "on_each_pair's_order": {"agree": 0, "disagree": 0, "too_close_to_tell": 3}, "mean_difference": -18.1, "mean_absolute_difference_as_percent_of_the_mean_size": 51.1, "mean_absolute_difference_in_changes_between_members_as_percent_of_their_mean_size": null}, "LDA against r²SCAN+rVV10": {"on_each_member's_sign": {"agree": 3, "disagree": 0}, "on_each_pair's_order": {"agree": 0, "disagree": 0, "too_close_to_tell": 3}, "mean_difference": -4.73, "mean_absolute_difference_as_percent_of_the_mean_size": 13.4, "mean_absolute_difference_in_changes_between_members_as_percent_of_their_mean_size": null}, "HSE06 against r²SCAN+rVV10": {"on_each_member's_sign": {"agree": 3, "disagree": 0}, "on_each_pair's_order": {"agree": 1, "disagree": 0, "too_close_to_tell": 2}, "mean_difference": -30.6, "mean_absolute_difference_as_percent_of_the_mean_size": 86.5, "mean_absolute_difference_in_changes_between_members_as_percent_of_their_mean_size": null}}}, {"quantity": "the tetragonal (P4₂/nmc) phase's energy over the polar phase's, in meV per formula unit", "methods_and_checks": ["DFT, from structures that the learned potential PET-MAD proposed. Each semilocal functional has its own relaxations, and any other method is a single point on those of r²SCAN+rVV10. The nearest checks against measurements follow, for r²SCAN+rVV10. The tetragonal phase's energy over the monoclinic's at 0 K, against the heats of that change in hot HfO2 and ZrO2: 28% too high on 2 values (mark 30%); the change is 98% off. This missed our marks. Whether the dopants with which one lab found a high remanent polarisation (Y, La, Sr, Ba, Nd, Sm and Er) favour polar over monoclinic HfO2, at 6.25%, more than those with a low one (Al, Ga, In, Mg, Co and Ni): 42 of 42 pairs go the right way. This met our marks. The order within either group wasn't tested. Which way HfO2's phases move with more Y, Sr, Ba, Mg or Ce, against experiment: 5 of 6 go the right way. This met our marks. The wrong one is Mg's."], "members": [{"member": "n = 0 (Zr32O64)", "r²SCAN+rVV10": 26.8, "r²SCAN": 30.4, "PBEsol": 26.0, "LDA": 10.1, "HSE06": 31.7, "RPA@r²SCAN": 24.3}, {"member": "n = 1 (Zr31CO64)", "r²SCAN+rVV10": 22.4, "r²SCAN": 26.8, "PBEsol": 24.0, "LDA": 8.5, "HSE06": 28.3}, {"member": "n = 2 (Zr30C2O64)", "note": "Its own record lists a doubt. The cell that is listed as tetragonal is so only on average. It has distorted with the cell's own period, and only 40% of the Hf and Zr that could have eight bonds keep them. An undistorted tetragonal phase would lie higher.", "r²SCAN+rVV10": 7.8, "r²SCAN": 9.6, "PBEsol": 9.4, "LDA": 2.8, "HSE06": 9.7}, {"member": "n = 4 (Zr28C4O64)", "note": "No value, as the polar phase relaxed to a structure nearer to the tetragonal phase."}], "agreement": {"margin": 2.0, "all methods": {"on_each_member's_sign": {"agree": 3, "disagree": 0}, "on_each_pair's_order": {"agree": 2, "disagree": 0, "too_close_to_tell": 1}}, "r²SCAN against r²SCAN+rVV10": {"on_each_member's_sign": {"agree": 3, "disagree": 0}, "on_each_pair's_order": {"agree": 3, "disagree": 0}, "mean_difference": 3.27, "mean_absolute_difference_as_percent_of_the_mean_size": 17.2, "mean_absolute_difference_in_changes_between_members_as_percent_of_their_mean_size": 13.7}, "PBEsol against r²SCAN+rVV10": {"on_each_member's_sign": {"agree": 3, "disagree": 0}, "on_each_pair's_order": {"agree": 2, "disagree": 0, "too_close_to_tell": 1}, "mean_difference": 0.8, "mean_absolute_difference_as_percent_of_the_mean_size": 7.0, "mean_absolute_difference_in_changes_between_members_as_percent_of_their_mean_size": 12.6}, "LDA against r²SCAN+rVV10": {"on_each_member's_sign": {"agree": 3, "disagree": 0}, "on_each_pair's_order": {"agree": 2, "disagree": 0, "too_close_to_tell": 1}, "mean_difference": -11.9, "mean_absolute_difference_as_percent_of_the_mean_size": 62.5, "mean_absolute_difference_in_changes_between_members_as_percent_of_their_mean_size": 61.6}, "HSE06 against r²SCAN+rVV10": {"on_each_member's_sign": {"agree": 3, "disagree": 0}, "on_each_pair's_order": {"agree": 3, "disagree": 0}, "mean_difference": 4.23, "mean_absolute_difference_as_percent_of_the_mean_size": 22.3, "mean_absolute_difference_in_changes_between_members_as_percent_of_their_mean_size": 21.1}}}, {"quantity": "the polar phase's gap, in eV", "methods_and_checks": ["DFT, from structures that the learned potential PET-MAD proposed. Each semilocal functional has its own relaxations, and any other method is a single point on those of r²SCAN+rVV10. The gap counts a defect's level. The nearest checks against measurements follow. The HSE06 gap, against a film of Hf0.5Zr0.5O2: 6% too high on 1 value (mark 10%). This met our marks."], "members": [{"member": "n = 0 (Zr32O64)", "r²SCAN+rVV10": 4.4, "r²SCAN": 4.4, "PBEsol": 3.87, "LDA": 3.9, "HSE06": 5.52, "G₀W₀@r²SCAN": 5.76}, {"member": "n = 1 (Zr31CO64)", "r²SCAN+rVV10": 4.11, "r²SCAN": 4.14, "PBEsol": 3.59, "LDA": 3.55, "HSE06": 5.23}, {"member": "n = 2 (Zr30C2O64)", "r²SCAN+rVV10": 4.14, "r²SCAN": 4.16, "PBEsol": 3.61, "LDA": 3.58, "HSE06": 5.27}, {"member": "n = 4 (Zr28C4O64)", "note": "No value, as the polar phase relaxed to a structure nearer to the tetragonal phase."}], "agreement": {"margin": 0.03, "all methods": {"on_each_member's_sign": {"agree": 3, "disagree": 0}, "on_each_pair's_order": {"agree": 2, "disagree": 0, "too_close_to_tell": 1}}, "r²SCAN against r²SCAN+rVV10": {"on_each_member's_sign": {"agree": 3, "disagree": 0}, "on_each_pair's_order": {"agree": 2, "disagree": 0, "too_close_to_tell": 1}, "mean_difference": 0.0167, "mean_absolute_difference_as_percent_of_the_mean_size": 0.4, "mean_absolute_difference_in_changes_between_members_as_percent_of_their_mean_size": 10.3}, "PBEsol against r²SCAN+rVV10": {"on_each_member's_sign": {"agree": 3, "disagree": 0}, "on_each_pair's_order": {"agree": 2, "disagree": 0, "too_close_to_tell": 1}, "mean_difference": -0.527, "mean_absolute_difference_as_percent_of_the_mean_size": 12.5, "mean_absolute_difference_in_changes_between_members_as_percent_of_their_mean_size": 3.4}, "LDA against r²SCAN+rVV10": {"on_each_member's_sign": {"agree": 3, "disagree": 0}, "on_each_pair's_order": {"agree": 2, "disagree": 0, "too_close_to_tell": 1}, "mean_difference": -0.54, "mean_absolute_difference_as_percent_of_the_mean_size": 12.8, "mean_absolute_difference_in_changes_between_members_as_percent_of_their_mean_size": 20.7}, "HSE06 against r²SCAN+rVV10": {"on_each_member's_sign": {"agree": 3, "disagree": 0}, "on_each_pair's_order": {"agree": 2, "disagree": 0, "too_close_to_tell": 1}, "mean_difference": 1.12, "mean_absolute_difference_as_percent_of_the_mean_size": 26.6, "mean_absolute_difference_in_changes_between_members_as_percent_of_their_mean_size": 3.4}}}, {"quantity": "the barrier to uniform reversal by the tetragonal structure, in meV per formula unit", "methods_and_checks": ["DFT, from structures that the learned potential PET-MAD proposed. Each semilocal functional has its own relaxations, and any other method is a single point on those of r²SCAN+rVV10. A barrier is its top over the starting state, so it leaves out the larger climb from any lower structure on the way. Barriers have no measured values. The nearest checks against measurements follow, for r²SCAN+rVV10. The steepest slope of a uniform reversal's energy against its polarisation, on the route where it's least, against the coercive fields along c of (111) HfO2 films with Ce, Y or Zr: 7.7 times as large on 5 values (mark 50%). This missed our marks. Films switch by nuclei and moving walls."], "members": [{"member": "n = 0 (Zr32O64)", "r²SCAN+rVV10": 42.2, "r²SCAN": 40.8, "PBEsol": 41.5, "LDA": 39.0, "HSE06": 41.1, "RPA@r²SCAN": 45.6}, {"member": "n = 1 (Zr31CO64)", "r²SCAN+rVV10": 80.2, "r²SCAN": 78.6, "PBEsol": 80.3, "LDA": 84.3, "HSE06": 84.1}, {"member": "n = 2 (Zr30C2O64)", "r²SCAN+rVV10": 102.9, "r²SCAN": 103.4, "PBEsol": 104.7, "LDA": 99.9, "HSE06": 108.8}, {"member": "n = 4 (Zr28C4O64)", "note": "No value, as the polar phase relaxed to a structure nearer to the tetragonal phase."}], "agreement": {"margin": 2.0, "all methods": {"on_each_member's_sign": {"agree": 3, "disagree": 0}, "on_each_pair's_order": {"agree": 3, "disagree": 0}}, "r²SCAN against r²SCAN+rVV10": {"on_each_member's_sign": {"agree": 3, "disagree": 0}, "on_each_pair's_order": {"agree": 3, "disagree": 0}, "mean_difference": -0.833, "mean_absolute_difference_as_percent_of_the_mean_size": 1.6, "mean_absolute_difference_in_changes_between_members_as_percent_of_their_mean_size": 3.5}, "PBEsol against r²SCAN+rVV10": {"on_each_member's_sign": {"agree": 3, "disagree": 0}, "on_each_pair's_order": {"agree": 3, "disagree": 0}, "mean_difference": 0.4, "mean_absolute_difference_as_percent_of_the_mean_size": 1.2, "mean_absolute_difference_in_changes_between_members_as_percent_of_their_mean_size": 4.1}, "LDA against r²SCAN+rVV10": {"on_each_member's_sign": {"agree": 3, "disagree": 0}, "on_each_pair's_order": {"agree": 3, "disagree": 0}, "mean_difference": -0.7, "mean_absolute_difference_as_percent_of_the_mean_size": 4.6, "mean_absolute_difference_in_changes_between_members_as_percent_of_their_mean_size": 12.0}, "HSE06 against r²SCAN+rVV10": {"on_each_member's_sign": {"agree": 3, "disagree": 0}, "on_each_pair's_order": {"agree": 3, "disagree": 0}, "mean_difference": 2.9, "mean_absolute_difference_as_percent_of_the_mean_size": 4.8, "mean_absolute_difference_in_changes_between_members_as_percent_of_their_mean_size": 11.5}}}, {"quantity": "the barrier to uniform reversal across the cation planes, in meV per formula unit", "methods_and_checks": ["DFT, from structures that the learned potential PET-MAD proposed. Each semilocal functional has its own relaxations, and any other method is a single point on those of r²SCAN+rVV10. A barrier is its top over the starting state, so it leaves out the larger climb from any lower structure on the way. Barriers have no measured values. The nearest checks against measurements follow, for r²SCAN+rVV10. The steepest slope of a uniform reversal's energy against its polarisation, on the route where it's least, against the coercive fields along c of (111) HfO2 films with Ce, Y or Zr: 7.7 times as large on 5 values (mark 50%). This missed our marks. Films switch by nuclei and moving walls."], "members": [{"member": "n = 0 (Zr32O64)", "r²SCAN+rVV10": 129.1, "r²SCAN": 142.4, "PBEsol": 134.8, "LDA": 130.7, "HSE06": 163.8, "RPA@r²SCAN": 144.0}, {"member": "n = 1 (Zr31CO64)", "note": "Its own record lists a doubt. In LDA the band across the cation planes settled on another way than in r²SCAN+rVV10, so its top (144.4 meV per formula unit) isn't counted as this route's barrier.", "r²SCAN+rVV10": 188.8, "r²SCAN": 198.0, "PBEsol": 195.3, "HSE06": 222.9}, {"member": "n = 2 (Zr30C2O64)", "r²SCAN+rVV10": 194.6, "r²SCAN": 199.9, "PBEsol": 197.8, "LDA": 207.4, "HSE06": 221.3}, {"member": "n = 4 (Zr28C4O64)", "note": "No value, as the polar phase relaxed to a structure nearer to the tetragonal phase."}], "agreement": {"margin": 2.0, "all methods": {"on_each_member's_sign": {"agree": 3, "disagree": 0}, "on_each_pair's_order": {"agree": 2, "disagree": 0, "too_close_to_tell": 1}}, "r²SCAN against r²SCAN+rVV10": {"on_each_member's_sign": {"agree": 3, "disagree": 0}, "on_each_pair's_order": {"agree": 2, "disagree": 0, "too_close_to_tell": 1}, "mean_difference": 9.27, "mean_absolute_difference_as_percent_of_the_mean_size": 5.4, "mean_absolute_difference_in_changes_between_members_as_percent_of_their_mean_size": 12.2}, "PBEsol against r²SCAN+rVV10": {"on_each_member's_sign": {"agree": 3, "disagree": 0}, "on_each_pair's_order": {"agree": 3, "disagree": 0}, "mean_difference": 5.13, "mean_absolute_difference_as_percent_of_the_mean_size": 3.0, "mean_absolute_difference_in_changes_between_members_as_percent_of_their_mean_size": 5.0}, "HSE06 against r²SCAN+rVV10": {"on_each_member's_sign": {"agree": 3, "disagree": 0}, "on_each_pair's_order": {"agree": 2, "disagree": 0, "too_close_to_tell": 1}, "mean_difference": 31.8, "mean_absolute_difference_as_percent_of_the_mean_size": 18.6, "mean_absolute_difference_in_changes_between_members_as_percent_of_their_mean_size": 12.2}, "LDA against r²SCAN+rVV10": {"on_each_member's_sign": {"agree": 2, "disagree": 0}, "on_each_pair's_order": {"agree": 1, "disagree": 0}, "mean_difference": 7.2, "mean_absolute_difference_as_percent_of_the_mean_size": 4.4, "mean_absolute_difference_in_changes_between_members_as_percent_of_their_mean_size": 17.1}}}, {"quantity": "the barrier on the lowest free path found, in meV per formula unit", "methods_and_checks": ["DFT, from structures that the learned potential PET-MAD proposed. Each semilocal functional has its own relaxations, and any other method is a single point on those of r²SCAN+rVV10. A barrier is its top over the starting state, so it leaves out the larger climb from any lower structure on the way. On a free path the rows of atoms needn't reverse in step, so its barrier depends on the cell's size. The main method is r²SCAN+rVV10. The other methods have only the saddle that is highest in the main one. Barriers have no measured values. The nearest checks against measurements follow, for r²SCAN+rVV10. The steepest slope of a uniform reversal's energy against its polarisation, on the route where it's least, against the coercive fields along c of (111) HfO2 films with Ce, Y or Zr: 7.7 times as large on 5 values (mark 50%). This missed our marks. Films switch by nuclei and moving walls."], "members": [{"member": "n = 0 (Zr32O64)", "note": "Its rows are in step at its top.", "r²SCAN+rVV10": 42.2, "r²SCAN": 40.8, "PBEsol": 41.6, "LDA": 38.3, "HSE06": 40.9}, {"member": "n = 1 (Zr31CO64)", "r²SCAN+rVV10": 64.9, "r²SCAN": 58.8, "PBEsol": 61.5, "LDA": 68.8, "HSE06": 56.9}, {"member": "n = 2 (Zr30C2O64)", "note": "Not every route had a reversed state to search towards. Its own record lists a doubt. On the free path HSE06 has only a point at the r²SCAN+rVV10 top, and is much lower there. Its own top may lie elsewhere on that path and be higher.", "r²SCAN+rVV10": 60.3, "r²SCAN": 45.5, "PBEsol": 41.6, "LDA": 58.3, "HSE06": 39.7}, {"member": "n = 4 (Zr28C4O64)", "note": "No value, as the polar phase relaxed to a structure nearer to the tetragonal phase."}], "agreement": {"margin": 2.0, "all methods": {"on_each_member's_sign": {"agree": 3, "disagree": 0}, "on_each_pair's_order": {"agree": 2, "disagree": 0, "too_close_to_tell": 1}}, "r²SCAN against r²SCAN+rVV10": {"on_each_member's_sign": {"agree": 3, "disagree": 0}, "on_each_pair's_order": {"agree": 3, "disagree": 0}, "mean_difference": -7.43, "mean_absolute_difference_as_percent_of_the_mean_size": 13.3, "mean_absolute_difference_in_changes_between_members_as_percent_of_their_mean_size": 59.0}, "PBEsol against r²SCAN+rVV10": {"on_each_member's_sign": {"agree": 3, "disagree": 0}, "on_each_pair's_order": {"agree": 2, "disagree": 0, "too_close_to_tell": 1}, "mean_difference": -7.57, "mean_absolute_difference_as_percent_of_the_mean_size": 13.6, "mean_absolute_difference_in_changes_between_members_as_percent_of_their_mean_size": 79.7}, "LDA against r²SCAN+rVV10": {"on_each_member's_sign": {"agree": 3, "disagree": 0}, "on_each_pair's_order": {"agree": 3, "disagree": 0}, "mean_difference": -0.667, "mean_absolute_difference_as_percent_of_the_mean_size": 5.9, "mean_absolute_difference_in_changes_between_members_as_percent_of_their_mean_size": 34.4}, "HSE06 against r²SCAN+rVV10": {"on_each_member's_sign": {"agree": 3, "disagree": 0}, "on_each_pair's_order": {"agree": 2, "disagree": 0, "too_close_to_tell": 1}, "mean_difference": -9.97, "mean_absolute_difference_as_percent_of_the_mean_size": 17.9, "mean_absolute_difference_in_changes_between_members_as_percent_of_their_mean_size": 85.0}}}, {"quantity": "the polarisation that reverses by the tetragonal structure, in μC/cm²", "methods_and_checks": ["DFT, from structures that the learned potential PET-MAD proposed. Each semilocal functional has its own relaxations, and any other method is a single point on those of r²SCAN+rVV10. The nearest checks against measurements follow, for r²SCAN+rVV10. The polarisation by the tetragonal route, against spontaneous ones inferred from Y-doped HfO2 films: 12% off on 3 values (mark 20%). This met our marks. That polarisation, against √3 times the remanent one of (111) HfO2 films with Ce, Y or Zr: 2.1 times as large on 5 values (mark 20%); the changes are 46% off; 2 of 2 go the right way. This missed our marks. A remanent value counts only the part of a film that is polar and switches."], "members": [{"member": "n = 0 (Zr32O64)", "r²SCAN+rVV10": 53.7, "r²SCAN": 51.7, "PBEsol": 54.5, "LDA": 56.4}, {"member": "n = 1 (Zr31CO64)", "r²SCAN+rVV10": 51.1, "r²SCAN": 49.4, "PBEsol": 51.8, "LDA": 53.4}, {"member": "n = 2 (Zr30C2O64)", "r²SCAN+rVV10": 49.7, "r²SCAN": 48.2, "PBEsol": 50.3, "LDA": 51.7}, {"member": "n = 4 (Zr28C4O64)", "note": "No value, as the polar phase relaxed to a structure nearer to the tetragonal phase."}], "agreement": {"margin": 0.3, "all methods": {"on_each_member's_sign": {"agree": 3, "disagree": 0}, "on_each_pair's_order": {"agree": 3, "disagree": 0}}, "r²SCAN against r²SCAN+rVV10": {"on_each_member's_sign": {"agree": 3, "disagree": 0}, "on_each_pair's_order": {"agree": 3, "disagree": 0}, "mean_difference": -1.73, "mean_absolute_difference_as_percent_of_the_mean_size": 3.4, "mean_absolute_difference_in_changes_between_members_as_percent_of_their_mean_size": 12.5}, "PBEsol against r²SCAN+rVV10": {"on_each_member's_sign": {"agree": 3, "disagree": 0}, "on_each_pair's_order": {"agree": 3, "disagree": 0}, "mean_difference": 0.7, "mean_absolute_difference_as_percent_of_the_mean_size": 1.4, "mean_absolute_difference_in_changes_between_members_as_percent_of_their_mean_size": 5.0}, "LDA against r²SCAN+rVV10": {"on_each_member's_sign": {"agree": 3, "disagree": 0}, "on_each_pair's_order": {"agree": 3, "disagree": 0}, "mean_difference": 2.33, "mean_absolute_difference_as_percent_of_the_mean_size": 4.5, "mean_absolute_difference_in_changes_between_members_as_percent_of_their_mean_size": 17.5}}}, {"quantity": "the polarisation that reverses across the cation planes, in μC/cm²", "methods_and_checks": ["DFT, from structures that the learned potential PET-MAD proposed. Each semilocal functional has its own relaxations, and any other method is a single point on those of r²SCAN+rVV10. The nearest checks against measurements follow, for r²SCAN+rVV10. The polarisation by the tetragonal route, against spontaneous ones inferred from Y-doped HfO2 films: 12% off on 3 values (mark 20%). This met our marks. That polarisation, against √3 times the remanent one of (111) HfO2 films with Ce, Y or Zr: 2.1 times as large on 5 values (mark 20%); the changes are 46% off; 2 of 2 go the right way. This missed our marks. A remanent value counts only the part of a film that is polar and switches."], "members": [{"member": "n = 0 (Zr32O64)", "r²SCAN+rVV10": 66.5, "r²SCAN": 67.8, "PBEsol": 66.2, "LDA": 66.1}, {"member": "n = 1 (Zr31CO64)", "r²SCAN+rVV10": 68.9, "r²SCAN": 70.0, "PBEsol": 68.8, "LDA": 69.0}, {"member": "n = 2 (Zr30C2O64)", "r²SCAN+rVV10": 71.2, "r²SCAN": 71.9, "PBEsol": 71.0, "LDA": 71.6}, {"member": "n = 4 (Zr28C4O64)", "note": "No value, as the polar phase relaxed to a structure nearer to the tetragonal phase."}], "agreement": {"margin": 0.3, "all methods": {"on_each_member's_sign": {"agree": 3, "disagree": 0}, "on_each_pair's_order": {"agree": 3, "disagree": 0}}, "r²SCAN against r²SCAN+rVV10": {"on_each_member's_sign": {"agree": 3, "disagree": 0}, "on_each_pair's_order": {"agree": 3, "disagree": 0}, "mean_difference": 1.03, "mean_absolute_difference_as_percent_of_the_mean_size": 1.5, "mean_absolute_difference_in_changes_between_members_as_percent_of_their_mean_size": 12.8}, "PBEsol against r²SCAN+rVV10": {"on_each_member's_sign": {"agree": 3, "disagree": 0}, "on_each_pair's_order": {"agree": 3, "disagree": 0}, "mean_difference": -0.2, "mean_absolute_difference_as_percent_of_the_mean_size": 0.3, "mean_absolute_difference_in_changes_between_members_as_percent_of_their_mean_size": 4.3}, "LDA against r²SCAN+rVV10": {"on_each_member's_sign": {"agree": 3, "disagree": 0}, "on_each_pair's_order": {"agree": 3, "disagree": 0}, "mean_difference": 0.0333, "mean_absolute_difference_as_percent_of_the_mean_size": 0.4, "mean_absolute_difference_in_changes_between_members_as_percent_of_their_mean_size": 17.0}}}]}